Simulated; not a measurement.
{"formula": "K2InMoF6", "space_group": "Pmmn", "property": "relaxed structure and formation energy", "method": {"name": "r²SCAN+U+rVV10 (U = 2.7 eV on Mo)", "program": "dft", "known_error": "On oxides and halides with a U in our tests, it missed measured formation enthalpies by 0.03 eV per atom and volumes by 2% on average; but in 131 F-rich crystals, r²SCAN+rVV10, mostly without a U, made every volume smaller than the measured one, by 6% on average. Its competing phases and elements may have used any of our builds. Put on one zero, their energies agreed within 0.13 meV per atom in nine of ten, but about one magnetic run in fifty ended in another state."}, "notes": ["The hull is built from a list of measured and predicted phases of these elements, in the same method. Most of those were relaxed by a learned potential and then loosely by DFT, which in a few left the potential's cell as it was.", "The energies of the metals with a U, and of O₂, F₂ and Cl₂, each have a shift that is fitted to measured formation enthalpies.", "In our tests on fluorides of Cr and Co, the method favoured the metal's higher valence by about 0.2 eV per metal atom, which bears on the energy above the hull.", "A label such as F1 counts that element's sites, in the structure's order.", "The formation energy is relative to bcc K, fcc In, Mo's fitted energy and F₂'s fitted energy.", "Our list of phases has no other structure of this formula, so none was compared.", "r²SCAN+U+rVV10 can choose the wrong magnetic order, or give one to a crystal that really has none."], "caution": "Some of these results are doubtful; see the notes after them.", "structure": {"origin_choice": 2, "cell": {"a": 6.046, "b": 8.714, "c": 7.333}, "sites": [["K", "4e", 0.25, 0.0317, 0.2015], ["In", "2a", 0.25, 0.25, 0.7158], ["Mo", "2b", 0.25, 0.75, 0.8394], ["F", "4e", 0.25, 0.5132, 0.8474], ["F", "4f", 0.0001, 0.25, 0.3441], ["F", "4f", 0.5076, 0.25, 0.9567]], "relaxed_in": "r²SCAN+U+rVV10 (U = 2.7 eV on Mo)", "before_relaxation": {"source": "a calculated one from the Alexandria database", "space_group": "Pmmn", "origin_choice": 2, "cell": {"a": 6.256, "b": 9.167, "c": 7.173}, "sites": [["K", "4e", 0.25, 0.0406, 0.1904], ["In", "2a", 0.25, 0.25, 0.7022], ["Mo", "2b", 0.25, 0.75, 0.8135], ["F", "4e", 0.25, 0.5203, 0.8234], ["F", "4f", 0.0022, 0.25, 0.3776], ["F", "4f", 0.5096, 0.25, 0.9779]]}}, "values": {"formation_energy_eV_per_atom": -2.679, "energy_above_hull_meV_per_atom": 99, "band_gap_eV": 3.34, "gap_is_direct": false, "least_direct_gap_eV": 3.4, "density_g_per_cm3": 3.46, "volume_Å3_per_atom": 19.32, "magnetic_order": "ferromagnetic", "kind_of_order_is_decided_in_this_method": false, "net_moment_μB_per_formula_unit": 3.0, "dimensions_of_bonding": 2, "is_polar": false, "nearest_neighbours_Å": {"Mo–F": 2.02, "In–F": 2.36, "K–F": 2.63}, "neighbours": {"K": "9 F (3 at 2.63 to 2.64 and 6 at 3.04 to 3.09 Å)", "In": "4 F (2 at 2.36 and 2 at 2.49 Å) [InF₄, all to one side, with angles of 73, 83 and 134°]", "Mo": "6 F (2 at 2.02, 2 at 2.06 and 2 at 2.09 Å) [MoF₆ octahedron, angles 87 to 97°]", "F1": "1 Mo at 2.06 Å, 1 In at 2.49 Å and 3 K (1 at 2.63 and 2 at 3.05 Å)", "F2": "1 Mo at 2.02 Å and 2 K at 2.64 Å", "F3": "1 Mo at 2.09 Å, 1 In at 2.36 Å (Mo–F–In 177°) and 4 K (2 at 3.04 and 2 at 3.09 Å)"}, "shortest_distances_of_other_pairs_Å": {"K–Mo": 3.58, "K–K": 3.81, "K–In": 3.94}, "lowest_mixture_of_other_formulas": [{"formula": "K2InF5", "space_group": "Pnma", "share_of_atoms": 0.8, "formation_energy_eV_per_atom": -3.008, "structure_is_by_analogy": true}, {"formula": "MoF3", "space_group": "R-3c", "share_of_atoms": 0.133, "formation_energy_eV_per_atom": -2.793, "structure_is_from": "the Materials Project"}, {"formula": "Mo", "share_of_atoms": 0.067}], "energy_above_that_mixture_meV_per_atom": 99}, "notes_on_the_results": {"notes": ["DFT reaches this structure both by itself and after a learned potential has taken the relaxation's first steps. Its relaxation looked for no distortion of lower symmetry, except any that an order of spins or orbitals brings. A separate calculation of its harmonic phonons, in the same method, gave an imaginary mode. That may mean that the crystal would distort at 0 K, but in a metal or a magnet it can also be only an error of that calculation. These values are for the structure as given.", "Another state ties with parallel spins, which are shown by convention.", "The lowest orders that were compared lie within 1 meV per magnetic atom of each other, so in this method the crystal would order only below about 10 K, if at all, unless other pairs of spins couple more strongly.", "Through its 4 F, In shares corners with 4 Mo. Through its 6 F, Mo shares corners with 4 In. That count leaves out K.", "The strongest bonds, judged by their lengths, form layers, and the shortest contact between those is In–F at 3.12 Å.", "The lowest calculated mixture of competing phases rests on the fitted energy of Mo, with which that metal's compounds are usually off by 0.1 eV for each of its atoms, and seldom by over 0.3. Alloys and other metal-rich compounds of Mo are left out in r²SCAN+U+rVV10, and one of them might lower the mixture.", "The magnetic order is undecided, since the lowest states are too close to rank with confidence.", "The gap depends on the order: in r²SCAN+U+rVV10 and on the same k-points, another state, with opposed spins and no net moment, has a gap that is 0.05 eV wider.", "Occupations of the d shells' natural orbitals, out of 1 for each spin, with U = 2.7 eV on Mo: Mo, majority 0.99 × 2, 0.98, 0.24 × 2 and minority 0.21 × 2, 0.10 × 2, 0.09.", "The band gap runs from the top of the valence bands at the zone-boundary point k = (0, 0.5, 0.5) in the majority spin to the bottom of the conduction bands at the zone-boundary point k = (0.5, 0.5, 0) in the other. The least direct gap within one spin lies at the zone-boundary point k = (0.5, 0.5, 0). Here k is in the reciprocal axes of the conventional cell.", "The gap in r²SCAN+U+rVV10 may be too narrow, but a U on Mo or W can also open a gap in a crystal that is really a metal."]}, "run_times": {"relaxation_and_ground_state": ["The learned potential PET-MAD, first guess at the structure, which DFT may not use (20 atoms): 12 s on 4 vCPUs (AMD EPYC).", "r²SCAN+U+rVV10 single point, 5 runs (20 atoms): from 12 s (16 k-points, light settings) to 54 s (24 k-points, spin-polarised) on 4 vCPUs (Intel Xeon), summing to 2.8 min.", "r²SCAN+U+rVV10 single point, 6 runs (40 atoms, 8 k-points, spin-polarised, light settings): 9 to 19 s each on 16 vCPUs (Intel Xeon), summing to 88 s.", "r²SCAN+U+rVV10 relaxation, 5 runs (spin-polarised): from 24 s to 31 s (both of those: 20 atoms, 120 k-points, 2 steps) on 16 vCPUs (Intel Xeon), summing to 2.4 min.", "r²SCAN+U+rVV10 single point with band energies, 2 runs (20 atoms, 120 k-points, spin-polarised): 23 s (bands at 8 k-points) and 60 s (bands at 55 k-points) on 16 vCPUs (Intel Xeon).", "Together these used 95 vCPU-minutes."]}}